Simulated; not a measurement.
{"material": "amorphous Ge₁₃Te₅₂S₃₅", "family": "selector and phase-change alloys", "design": {"base": "Te", "second": "Ge", "second_percent": 13, "third": "S", "third_percent": 35, "fourth": null, "fourth_percent": 0}, "nominal_atomic_percent": {"Ge": 13.0, "S": 35.0, "Te": 52.0}, "method": "One cell of this glass, which learned potentials quenched from the melt and DFT then relaxed. One cell's values scatter about the glass's. The melts were cooled under a load, which was chosen to bring six trial glasses near their measured densities. So fast a quench leaves more disorder than a real glass has, and the composition may really crystallise or unmix. The cells were relaxed in r²SCAN+rVV10 at one k-point, without spin, first by VASP and then more tightly by our DFT code, which moved this cell's atoms by up to 0.11 Å. The density, the neighbours, the spectrum and HSE06's levels are our DFT code's, of the cells as it left them. The moduli, the formation energy and any dielectric constant are VASP's, of the cells as VASP had left them. A cell counts as relaxed if no force is over 0.15 eV/Å. A learned potential proposes how the ions follow a strain or a field, and directions in which it slides are pinned. That can leave one cell's modulus a fifth too high. The moduli are Voigt's averages, an upper bound. Neighbours are counted within 0.4 Å of the sum of their covalent radii but not across four-membered rings, and their means are over the atoms. The mean bond length averages each kind of bond's median. The formation energy is from the elements' crystals and molecules, whose runs had their own cutoff and k-meshes, with no correction. The electrons' responses are plain r²SCAN's. The spectrum is our DFT code's, of independent electrons on a 2×2×2 mesh, with the empty bands raised by HSE06's shift. Tauc's line is fitted where α is 100,000 to 400,000 per cm. The index is at 1550 nm, from that spectrum alone. The index leaves out the defects' absorption, below the Tauc gap or under 0.25 eV in r²SCAN. From that cut up to the foot of the range of Tauc's fit, or to 0.2 eV above the cut if that is higher, ε₂ is capped by a curve of Tauc's form, (1 − cut/E)², which is scaled to meet the spectrum there, so that ε₂ falls to zero with no step. That shape is a choice. The cut, and the share of ε₂ that the cap keeps, are the whole glass's. A nearly gapless cell's index can be a fifth from the others'. In plain r²SCAN this cell's gap is 0.25 eV at Γ, but 0.02 eV on the spectrum's mesh, so a gap at Γ overstates its band gap.", "check_against_measurements": {"summary": "Against measurements on chalcogenide films and glasses, this method's mean error, and its root-mean-square error in a change, were: density 3% low and 4% (32 cases, and 1 with no value); Young's modulus 14% low and 20% (32 cases); index 7% high and 11% (18 cases); dielectric constant κ 4% high and 24% (8 cases, and 2 with no value); Tauc gap 22% low and 29% (27 cases). Over amorphous materials of all sorts, they were 1% high and 2% for 50 bond lengths, and 1% high and 13% for 53 coordination numbers. Between like materials the Tauc gap did no better than predicting no change. There were too few cases to judge dielectric constant κ. No formation energy or thermal conductivity was compared. The check didn't have the cap on the spectrum, or our DFT code's relaxation, spectra and levels, so the errors with those are untested.", "properties": {"density": {"bar": "met", "least_change_taken_as_resolved": "10%"}, "Young's modulus": {"bar": "missed, with an error in a change of 20%, against a bar of 13% and 44% for predicting no change", "least_change_taken_as_resolved": "22%"}, "refractive index": {"bar": "missed, with an error in a change of 11%, against a bar of 3.5% and 22% for predicting no change", "least_change_taken_as_resolved": "13%"}, "mean bond length": {"bar": "missed, with an error in a change of 2.7% among films, against a bar of 2% and 22% for predicting no change", "least_change_taken_as_resolved": "4%"}, "mean coordination number": {"bar": "missed, with an error in a change of 13% (15% among films), against a bar of 10% and 69% for predicting no change", "least_change_taken_as_resolved": "17%"}}, "failed": {"Tauc gap, between like materials": "an error in a change of 29%, against a bar of 9% and 24% for predicting no change"}}, "atoms_in_the_cell": {"Ge": 13, "S": 35, "Te": 52}, "density_g_per_cm3": 4.63, "youngs_modulus_gpa": null, "mean_coordination": 2.34, "mean_bond_length_angstrom": 2.509, "formation_energy_ev_per_atom": -0.027, "refractive_index": 3.514, "tauc_gap_ev": 0.832, "bulk_modulus_gpa": null, "shear_modulus_gpa": null, "hse06_gap_between_levels_at_gamma_ev": 0.371, "failures": ["It gave no response to a field. As VASP had left it, its gap in r²SCAN is under 0.25 eV, which is too narrow for a finite field."], "structure_from_the_learned_potential": {"cubic_cell_side_angstrom": 14.531, "positions_angstrom": {"Ge": [[8.262, 11.543, 12.508], [12.895, 0.633, 7.656], [12.119, 1.99, 11.816], [9.75, 12.561, 3.642], [0.616, 13.741, 14.309], [10.89, 3.319, 8.46], [6.03, 14.229, 12.011], [3.121, 8.455, 0.997], [11.623, 0.81, 4.37], [13.067, 12.995, 2.285], [12.489, 13.48, 10.043], [6.687, 12.135, 9.405], [0.94, 1.553, 12.575]], "S": [[8.751, 13.004, 1.692], [4.962, 12.731, 10.728], [9.318, 2.168, 7.433], [13.394, 12.398, 0.16], [1.211, 13.878, 12.159], [12.064, 0.464, 2.22], [14.38, 14.14, 9.002], [10.324, 11.363, 13.34], [10.672, 11.419, 7.269], [1.156, 9.439, 0.745], [6.162, 1.633, 10.899], [11.692, 11.494, 3.229], [2.876, 2.595, 12.576], [12.292, 11.293, 10.386], [12.573, 11.071, 6.75], [10.556, 3.088, 10.689], [4.148, 8.09, 13.585], [11.655, 2.629, 13.916], [0.055, 1.366, 0.07], [10.332, 5.415, 7.921], [8.175, 13.772, 12.421], [6.883, 10.562, 13.874], [13.325, 14.491, 5.581], [11.614, 2.998, 4.769], [4.73, 14.308, 13.766], [14.134, 2.691, 11.204], [7.077, 2.703, 4.566], [11.999, 14.3, 12.044], [10.965, 6.145, 0.133], [7.82, 13.851, 8.621], [13.006, 2.843, 7.858], [11.048, 14.351, 8.571], [2.923, 6.451, 1.968], [9.75, 14.328, 5.0], [8.106, 10.72, 10.378]], "Te": [[8.16, 4.093, 6.188], [12.889, 7.683, 2.237], [7.223, 7.164, 5.581], [2.963, 2.015, 9.023], [3.807, 4.702, 8.748], [4.989, 6.519, 3.584], [9.076, 6.977, 3.141], [4.879, 13.942, 5.895], [14.258, 8.158, 6.031], [5.386, 7.523, 7.888], [5.866, 0.891, 8.538], [10.625, 8.011, 10.879], [13.67, 10.072, 8.755], [1.719, 5.998, 11.907], [0.732, 2.329, 3.385], [0.481, 9.208, 3.185], [7.26, 7.382, 10.001], [10.473, 9.034, 14.116], [1.849, 8.226, 10.237], [0.508, 5.471, 5.865], [8.002, 10.878, 4.594], [14.212, 4.941, 2.556], [7.299, 4.657, 10.188], [9.202, 2.667, 13.942], [6.608, 13.819, 2.531], [2.769, 4.204, 14.47], [8.229, 9.032, 1.353], [8.354, 3.0, 2.144], [9.209, 9.503, 6.724], [4.377, 10.353, 12.681], [6.958, 6.524, 14.051], [1.154, 5.476, 8.605], [3.352, 7.655, 5.411], [2.938, 10.846, 8.0], [13.709, 6.106, 13.142], [11.381, 7.892, 4.586], [3.488, 10.389, 4.487], [11.541, 4.018, 2.582], [1.617, 10.377, 11.933], [3.251, 2.702, 2.355], [5.587, 11.09, 7.25], [1.753, 2.104, 6.415], [5.835, 4.415, 12.609], [13.048, 8.578, 12.203], [4.848, 10.038, 2.17], [11.877, 7.308, 8.447], [2.313, 13.52, 7.044], [2.564, 13.024, 1.302], [0.894, 13.154, 3.479], [9.384, 5.47, 13.071], [6.237, 1.284, 0.68], [4.461, 2.271, 5.37]]}}, "structure_relaxed_by_dft": {"cubic_cell_side_angstrom": 14.614, "positions_angstrom": {"Ge": [[8.338, 11.593, 12.577], [12.992, 0.677, 7.703], [12.208, 2.006, 11.889], [9.849, 12.604, 3.644], [0.547, 13.918, 14.37], [10.921, 3.301, 8.506], [6.12, 14.23, 12.0], [3.128, 8.447, 1.099], [11.649, 0.815, 4.425], [13.104, 13.126, 2.284], [12.703, 13.584, 10.112], [6.752, 12.112, 9.434], [0.961, 1.661, 12.687]], "S": [[8.875, 13.015, 1.669], [5.04, 12.722, 10.754], [9.336, 2.129, 7.505], [13.423, 12.55, 0.16], [1.205, 14.057, 12.241], [12.104, 0.508, 2.262], [14.532, 14.375, 9.049], [10.398, 11.39, 13.426], [10.632, 11.461, 7.597], [1.187, 9.507, 0.79], [6.236, 1.556, 10.872], [11.826, 11.574, 3.268], [2.935, 2.655, 12.784], [12.687, 11.422, 10.549], [12.541, 11.327, 6.949], [10.657, 3.12, 10.749], [4.207, 8.08, 13.797], [11.648, 2.58, 14.0], [0.005, 1.456, 0.076], [10.349, 5.389, 7.967], [8.278, 13.825, 12.382], [6.948, 10.771, 14.021], [13.382, 14.589, 5.613], [11.464, 3.012, 4.745], [4.797, 14.278, 13.761], [14.217, 2.792, 11.32], [7.089, 2.518, 4.636], [12.127, 14.402, 12.099], [11.046, 6.142, 0.164], [7.885, 13.83, 8.614], [13.011, 2.896, 7.826], [11.198, 14.439, 8.679], [2.859, 6.521, 2.139], [9.821, 14.332, 5.062], [8.181, 10.732, 10.456]], "Te": [[8.141, 3.977, 6.21], [13.016, 7.669, 2.266], [7.333, 7.171, 5.646], [3.073, 2.163, 9.08], [3.628, 4.866, 8.808], [5.127, 6.682, 3.74], [9.139, 6.892, 3.029], [4.894, 13.925, 5.813], [14.302, 8.378, 6.041], [5.477, 7.666, 7.893], [5.999, 0.789, 8.533], [10.718, 8.102, 10.86], [13.779, 10.107, 8.719], [1.693, 6.027, 11.965], [0.708, 2.316, 3.432], [0.455, 9.385, 3.178], [7.409, 7.399, 9.988], [10.523, 9.083, 14.238], [1.988, 8.314, 10.352], [0.238, 5.653, 5.984], [8.121, 10.901, 4.591], [14.245, 4.835, 2.463], [7.409, 4.677, 10.192], [9.182, 2.689, 13.842], [6.723, 13.831, 2.46], [2.771, 4.304, 0.037], [8.187, 8.953, 1.306], [8.473, 3.024, 1.831], [9.297, 9.584, 6.751], [4.408, 10.332, 12.879], [7.039, 6.48, 14.112], [0.943, 5.564, 8.692], [3.408, 7.747, 5.526], [2.912, 10.918, 8.115], [13.742, 6.147, 13.195], [11.341, 7.932, 4.473], [3.264, 10.497, 4.497], [11.539, 3.954, 2.537], [1.693, 10.394, 12.099], [3.23, 2.67, 2.425], [5.532, 11.091, 7.288], [1.743, 2.038, 6.599], [5.994, 4.328, 12.602], [13.096, 8.623, 12.262], [4.742, 10.187, 2.252], [11.909, 7.236, 8.466], [2.376, 13.72, 7.035], [2.514, 13.133, 1.245], [0.892, 13.432, 3.423], [9.491, 5.566, 13.112], [6.196, 1.162, 0.603], [4.672, 2.227, 5.416]]}}, "structure_as_vasp_had_left_it": {"cubic_cell_side_angstrom": 14.613, "positions_angstrom": {"Ge": [[8.353, 11.582, 12.535], [12.986, 0.677, 7.708], [12.198, 2.008, 11.892], [9.854, 12.584, 3.664], [0.547, 13.912, 14.369], [10.897, 3.287, 8.506], [6.132, 14.222, 11.975], [3.13, 8.461, 1.104], [11.639, 0.812, 4.431], [13.105, 13.122, 2.291], [12.725, 13.585, 10.124], [6.752, 12.114, 9.391], [0.955, 1.66, 12.681]], "S": [[8.879, 12.978, 1.682], [5.044, 12.713, 10.726], [9.328, 2.125, 7.474], [13.428, 12.535, 0.165], [1.206, 14.053, 12.236], [12.094, 0.503, 2.263], [14.543, 14.395, 9.053], [10.412, 11.377, 13.394], [10.643, 11.413, 7.672], [1.186, 9.524, 0.794], [6.241, 1.558, 10.859], [11.843, 11.565, 3.293], [2.937, 2.654, 12.784], [12.791, 11.425, 10.583], [12.537, 11.336, 6.994], [10.629, 3.103, 10.751], [4.209, 8.082, 13.797], [11.645, 2.586, 14.008], [0.001, 1.454, 0.076], [10.337, 5.387, 7.963], [8.297, 13.818, 12.339], [6.965, 10.765, 13.995], [13.38, 14.585, 5.616], [11.451, 3.014, 4.749], [4.815, 14.251, 13.747], [14.208, 2.795, 11.314], [7.055, 2.607, 4.608], [12.136, 14.4, 12.113], [11.035, 6.144, 0.165], [7.881, 13.843, 8.575], [12.994, 2.899, 7.831], [11.201, 14.421, 8.695], [2.849, 6.533, 2.152], [9.815, 14.321, 5.078], [8.188, 10.727, 10.411]], "Te": [[8.132, 4.025, 6.201], [13.019, 7.649, 2.267], [7.333, 7.163, 5.617], [3.067, 2.187, 9.082], [3.602, 4.905, 8.819], [5.098, 6.672, 3.716], [9.124, 6.87, 3.021], [4.884, 13.973, 5.792], [14.268, 8.372, 6.033], [5.477, 7.681, 7.884], [5.993, 0.798, 8.514], [10.7, 8.087, 10.865], [13.823, 10.108, 8.719], [1.699, 6.022, 11.972], [0.719, 2.286, 3.438], [0.446, 9.396, 3.178], [7.413, 7.408, 9.994], [10.535, 9.073, 14.224], [2.004, 8.336, 10.378], [0.227, 5.645, 5.998], [8.135, 10.876, 4.626], [14.243, 4.821, 2.467], [7.379, 4.679, 10.171], [9.177, 2.68, 13.854], [6.726, 13.803, 2.462], [2.759, 4.298, 0.03], [8.188, 8.944, 1.299], [8.457, 3.011, 1.85], [9.328, 9.546, 6.781], [4.437, 10.333, 12.883], [7.031, 6.485, 14.11], [0.907, 5.595, 8.719], [3.408, 7.746, 5.539], [2.9, 10.924, 8.092], [13.757, 6.155, 13.228], [11.337, 7.908, 4.478], [3.269, 10.501, 4.504], [11.534, 3.945, 2.538], [1.704, 10.424, 12.113], [3.238, 2.672, 2.429], [5.528, 11.112, 7.241], [1.727, 2.079, 6.595], [5.996, 4.316, 12.606], [13.094, 8.617, 12.257], [4.752, 10.193, 2.255], [11.905, 7.208, 8.476], [2.376, 13.741, 7.04], [2.524, 13.145, 1.246], [0.9, 13.437, 3.428], [9.484, 5.556, 13.113], [6.209, 1.136, 0.595], [4.646, 2.285, 5.423]]}}, "notes_on_the_results": {"why_null": "Values of youngs_modulus_gpa, bulk_modulus_gpa and shear_modulus_gpa that aren't known to be sound are left out."}, "run_times": ["melt and quench on a learned NEP in LAMMPS, and an anneal on PET-MAD-S 1.6, 6 runs (100 atoms): 1,082 to 1,333 s each on 4 vCPUs (AMD EPYC).", "r²SCAN+rVV10 relaxation in our DFT code, 6 runs (100 atoms): 82 to 361 s each on 8 vCPUs (AMD EPYC, Intel Xeon).", "r²SCAN optical spectrum and HSE06 levels in our DFT code, 6 runs (100 atoms): 94 to 155 s each on 16 vCPUs (AMD EPYC, Intel Xeon)."]}